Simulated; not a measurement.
{"material": "amorphous Ta₅₇Ga₃₁Hf₁₂ oxide", "nominal_atomic_percent": {"Ga": 9.9, "Hf": 3.83, "O": 68.05, "Ta": 18.21}, "how_its_cells_were_made": "The learned potential PET-MAD-S 1.6 cooled 6 melts of about 100 atoms (starting temperature 3900 to 4400 K) at 87 to 97 K/ps, with its pressure corrected to DFT's, to 45% of their starting temperature, and then to 300 K in a few ps. VASP, in r²SCAN+rVV10 without spin, then relaxed each glass's atoms and volume at 0 K. Springs kept the hot anions from pairing. So fast a quench leaves more disorder than a real glass has, and the composition may really crystallise or unmix.", "cell": "Number 3 of 6. One cell's values scatter about the glass's.", "atoms_in_the_cell": {"Ga": 10, "Hf": 4, "O": 68, "Ta": 18}, "structure": {"method": "A learned potential's quench, last relaxed in r²SCAN+rVV10 by our DFT code.", "cubic_cell_side_angstrom": 11.039, "positions_angstrom": {"Ga": [[7.24, 10.55, 0.04], [8.36, 0.76, 8.94], [7.73, 3.42, 8.2], [4.86, 2.84, 3.78], [11.03, 2.37, 5.08], [2.39, 8.65, 7.78], [8.01, 2.47, 0.47], [2.55, 3.34, 5.89], [10.9, 2.9, 8.13], [5.87, 10.65, 3.93]], "Hf": [[9.94, 4.47, 1.99], [10.68, 0.77, 0.29], [4.82, 1.15, 1.13], [2.98, 9.2, 2.69]], "O": [[7.01, 11.02, 5.31], [9.08, 6.56, 6.17], [8.2, 7.56, 9.25], [3.8, 4.42, 9.59], [3.65, 10.94, 2.12], [9.34, 10.57, 7.63], [5.54, 1.26, 3.23], [1.15, 3.81, 9.02], [5.45, 9.35, 7.19], [5.92, 4.2, 3.31], [3.09, 7.88, 6.22], [8.02, 1.72, 7.31], [2.09, 8.49, 1.02], [9.75, 10.3, 4.83], [2.97, 5.03, 6.99], [9.28, 1.92, 4.91], [9.48, 4.03, 7.6], [9.91, 10.87, 2.01], [9.14, 7.92, 3.7], [1.17, 1.03, 1.69], [7.05, 10.47, 9.17], [6.36, 6.42, 0.24], [11.03, 3.22, 3.27], [2.9, 2.31, 7.46], [3.58, 2.12, 10.65], [2.45, 4.5, 4.29], [6.84, 6.54, 2.77], [6.73, 7.75, 5.15], [1.82, 1.95, 4.63], [3.61, 2.71, 2.31], [0.88, 9.48, 7.25], [10.27, 1.58, 9.25], [11.02, 7.51, 10.15], [1.06, 9.52, 3.4], [8.99, 11.0, 10.63], [5.61, 3.51, 7.79], [4.17, 5.35, 1.49], [0.53, 3.8, 6.16], [7.26, 5.01, 9.01], [5.23, 10.53, 11.01], [5.37, 8.2, 9.62], [4.53, 9.42, 4.44], [2.64, 7.27, 3.43], [5.42, 3.37, 0.63], [0.21, 1.38, 6.9], [7.7, 8.77, 0.51], [9.86, 2.6, 0.82], [0.68, 6.38, 5.39], [9.22, 5.99, 0.53], [4.45, 3.33, 5.46], [7.65, 2.36, 9.73], [3.28, 10.0, 8.62], [4.57, 8.23, 1.76], [5.57, 6.52, 7.54], [6.77, 9.57, 2.76], [10.37, 8.32, 1.38], [9.06, 5.13, 3.64], [0.64, 10.68, 9.9], [2.57, 7.22, 8.85], [1.6, 3.66, 1.19], [5.06, 0.94, 8.64], [0.4, 6.08, 8.05], [7.87, 4.06, 1.39], [2.09, 5.67, 10.83], [0.37, 5.88, 1.96], [7.03, 4.98, 5.65], [6.93, 1.08, 1.01], [4.57, 6.2, 5.15]], "Ta": [[8.15, 6.57, 4.49], [5.4, 4.91, 6.37], [10.55, 5.49, 6.6], [5.04, 8.16, 5.86], [6.11, 4.86, 1.61], [8.66, 0.46, 5.88], [1.02, 7.06, 0.67], [9.29, 7.65, 10.91], [1.67, 2.44, 2.69], [4.19, 2.52, 8.73], [2.19, 5.41, 8.77], [10.28, 9.49, 3.16], [5.1, 9.99, 9.07], [3.33, 4.05, 0.47], [2.52, 6.26, 4.91], [6.56, 6.69, 9.31], [0.11, 10.9, 8.11], [6.34, 8.07, 1.75]]}}, "density": {"method": "The volume that VASP's r²SCAN+rVV10 gave after the learned potential's quench.", "known_error": "It was 4% from the measured density (root mean square) in 45 oxide glasses and dense films.", "g_per_cm3": 7.1}, "thermal_conductivity": {"method": "Calculated by the harmonic theory of Allen and Feldman, in r²SCAN+rVV10 without spin, by our plane-wave PAW DFT code. That relaxed the cell's atoms again at its volume, to 0.003 eV/Å, and found its force constants by perturbation theory, at 500 eV and Γ. They were interpolated to 4×4×4 wavevectors, with the long-ranged forces of the Born charges. A mode's diffusivity sums its couplings to the others by the heat flux, and we gave that sum's delta function a Gaussian's standard deviation of 1.1 meV, which is four spacings of the lower half of the modes. The modes have Bose–Einstein statistics, and the structure is frozen at every temperature. Anharmonicity, the long free paths of sound waves, any electrons' heat and a film's interfaces are left out.", "known_error": "It usually reads low, and it failed its check on films. For about 55 bulk oxide glasses at room temperature, it gave a median 0.8 of the measured value, and 0.65 to 1.1 for eight in ten. About a quarter of those were measured as diffusivities, which we multiplied by our own heat capacities. For 19 oxide and nitride films the median was 0.8 too, but that range was 0.5 to 1.6, and it predicted the changes between one laboratory's films no better than assuming none. In–Zn and In–Ga–Zn oxides read 0.45 to 0.75, and no oxide of Hf or Zr could be checked. Other temperatures are nearly unchecked, and the cold values can be much lower still, as Si₃N₄'s was at 100 K.", "at_300_k_w_per_m_k": 0.663, "along_x_y_and_z_at_300_k_w_per_m_k": [0.65, 0.693, 0.644], "by_temperature_w_per_m_k": {"100 K": 0.356, "150 K": 0.472, "200 K": 0.556, "250 K": 0.617, "300 K": 0.663, "400 K": 0.722, "500 K": 0.757, "600 K": 0.778}}, "dielectric_response": {"method": "Perturbation theory in r²SCAN+rVV10 by our DFT code, on a shifted 2×2×2 mesh, with the ions' part from the harmonic modes at Γ. One soft mode can dominate that part in a cell.", "known_error": "These weren't themselves checked against measurements. In 356 oxide cells both constants were a median 2% above those of a method in VASP, whose static constant erred by about 25% against measured oxides. That one was 1.6 to 1.8 times too high for five of nine films with much La or Zr, and only 0.4 to 0.6 of the four highest measured constants, those of Nb₂O₅, SrTa₂O₆, LaLuO₃ and a bismuth borate.", "electronic_dielectric_constant": 3.93, "static_dielectric_constant": 15.9, "mean_born_charges_e": {"Ga": 3.2, "Hf": 5.51, "O": -2.28, "Ta": 5.6}}, "run_times": ["r²SCAN+rVV10 relaxation, perturbation theory with a field and Allen–Feldman sums in our DFT code (100 atoms): 613 s on 16 vCPUs (AMD EPYC)."]}